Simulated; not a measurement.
{"formula": "Hf4MnIr3", "space_group": "I4/mmm", "property": "optical response and colour of a metal", "method": {"name": "r²SCAN", "program": "dft", "known_error": "In our tests on 21 metals, its reflectance near 633 nm missed the measured one by 4 percentage points in the median, but by 19 to 28 in copper, TiN and AuAl₂, and in an earlier test by 38 in VN."}, "notes": ["The spectrum is that of independent particles, without local fields or spin–orbit coupling. The free electrons' damping isn't calculated, but taken as 0.1 eV. The transitions between bands are smeared by 0.1 eV, and their lifetimes, which would smooth peaks and dips, are left out.", "A reflectance is a flat surface's at normal incidence, and the colour is that of its mirror reflection in daylight. They and ε are means over polarisations. The film is free-standing and has that mean ε, and the sunlight is AM1.5G. The sphere is far smaller than the wavelength, and a value for a range is a mean over photon energy. The dip is the lowest clear local minimum from 390 to 750 nm, and its place is only rough.", "The lowest plasmon is taken as the first energy at which ε₁ rises through zero with an ε₂ under 2, or under 5 if that zero is sharp. The strongest peak of energy loss can lie far higher. Over 8 eV ε₁ often grazes zero, so the plasmon can be many eV wide, and another zero could have counted. Its energy hasn't been tested against measurement."], "values": {"unscreened_plasma_energy_of_free_electrons_eV": 4.09, "least_unscreened_plasma_energy_over_polarisations_eV": 3.75, "polarisation_of_plasmon_and_onset": "along c", "lowest_plasmon_eV": 13.83, "interband_onset_eV": null, "reflectance_percent": {"450 nm": 50, "550 nm": 51, "633 nm": 51, "650 nm": 50}, "permittivity_at_633_nm": {"ε1": 8.3, "ε2": 22}, "dip_in_reflectance": {"wavelength_nm": 710, "reflectance_percent": 47}, "interband_ε2": {"0.5 eV": 72, "0.75 eV": 49, "1 eV": 29, "1.25 eV": 21, "1.5 eV": 16, "2 eV": 22, "3 eV": 15, "5 eV": 12}, "colour_CIELAB": {"L*": 77, "a*": 0, "b*": 2, "C*": 2}, "sunlight_absorbed_by_an_opaque_piece_percent": 44, "daylight_through_a_10_nm_film_percent": 21, "width_of_hyperbolic_range_eV": 0.0, "absorption_of_a_small_sphere_in_water_um2_per_um3": {"400 to 700 nm": 12, "700 to 1350 nm": 6.2}, "mean_interband_ε2_from_800_to_2500_nm": 34}, "structure": {"cell": {"a": 4.507, "c": 13.413}, "sites": [["Hf", "8g", 0, 0.5, 0.1221], ["Mn", "2a", 0, 0, 0], ["Ir", "2b", 0, 0, 0.5], ["Ir", "4e", 0, 0, 0.2381]], "relaxed_in": "r²SCAN", "starting_structure": "a calculated one from the Alexandria database"}, "ground_state": {"method": "r²SCAN", "program": "dft", "energy_above_hull_meV_per_atom": 68, "magnetic_order": "none"}, "notes_on_the_results": {"notes": ["The free electrons' plasma energy is 4.09 eV (3.8 across c and 4.7 along c). The plasmon is given for light polarised along c, where the crystal conducts best. That polarisation's ε₁ first rises through zero at 1.70 eV, but with an ε₂ of 14 that is too damped to count as a plasmon. The lowest zero that is sharp, or has little loss, is the plasmon at 13.83 eV.", "Up to 8 eV, the mean ε₂ of the transitions between bands has a local peak of 22 at 2.0 eV. For light polarised along c, the ε₂ of the transitions between bands is already over 1 at 0.3 eV, the lowest energy that is looked at, so no onset is given. A clear window, in which it stays under 1 just above the plasmon, is looked for only where the plasmon lies under 5 eV.", "At 633 nm, depending on the polarisation, it reflects 52% across c and 48% along c, a contrast of 4 points.", "The absorption of a small sphere of it in water has no strong, clear peak between 0.5 and 5 eV, but rises to 38 μm² per μm³ by 5 eV. The sphere's plasmon needs ε₁ near −3.5 and a small ε₂.", "From 1.32 eV to 1.69 eV, ε₁ is negative for one polarisation and positive for another, and that is the widest of several such stretches. But to count as hyperbolic it has to be larger in size than ε₂ in both, and no such range is 0.05 eV wide. Within that stretch it comes nearest at 1.51 eV, where ε is 5.9 + 17i across c and −5.7 + 17i along c."]}, "run_times": {"this_property": ["r²SCAN single point with independent-particle optics (8 atoms, 512 k-points, 169 bands, k·p interpolation between the k-points): 1.9 min on 4 vCPUs (AMD EPYC)."]}}